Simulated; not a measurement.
{"formula": "C30H40FeN2S6", "space_group": "P-1", "property": "relaxed structure and formation energy", "method": {"name": "r²SCAN+rVV10", "program": "dft", "known_error": "On molecular and organic crystals with hydrogen in our tests, none with a Hubbard U, it put 14 formation energies 0.1 eV per atom below their measured enthalpies, and made volumes 5% too small, on average. Its competing phases and elements may have used any of our builds. Put on one zero, their energies agreed within 0.13 meV per atom in nine of ten, but about one magnetic run in fifty ended in another state."}, "notes": ["The hull is built from a list of measured and predicted phases of these elements, in the same method. Most of those were relaxed by a learned potential and then loosely by DFT, which in a few left the potential's cell as it was.", "In our tests the cohesive energies of 22 transition metals missed by 0.4 eV per atom on average, and a compound carries its elements' errors in proportion.", "The formation energy leaves out zero-point energy, which matters with so much hydrogen.", "The cohesive energy is relative to free atoms, and not to free molecules.", "An organic compound can lie far above the hull and still keep, since its bonds change only over high barriers.", "The groups are judged by their atoms' distances, and leave out bonds to metals.", "A label such as H1 counts that element's sites, in the structure's order.", "Our list of phases has no other structure of this formula, so none was compared.", "Without a U, the gap in r²SCAN+rVV10 of a compound with moments on an open d shell can be several times too narrow.", "r²SCAN+rVV10 can choose the wrong magnetic order, or give one to a crystal that really has none."], "caution": "Some of these results are doubtful; see the notes after them.", "values": {"formation_energy_eV_per_atom": -0.074, "energy_above_hull_meV_per_atom": 134, "cohesive_energy_eV_per_atom": 4.6, "band_gap_eV": 0.34, "gap_is_direct": true, "least_direct_gap_eV": 0.34, "density_g_per_cm3": 1.45, "volume_Å3_per_atom": 9.8, "magnetic_order": "ferrimagnetic", "kind_of_order_is_decided_in_this_method": false, "net_moment_μB_per_formula_unit": 0.0, "covalent_groups_of_non_metals_per_formula_unit": {"C10H10N2S6": 1, "C10H15": 2}, "dimensions_of_bonding": 0, "is_polar": false, "nearest_neighbours_Å": {"H–C": 1.09, "N–C": 1.36, "C–C": 1.4, "C–S": 1.66, "Fe–C": 2.05}, "neighbours": {"N": "3 C (1 at 1.36, 1 at 1.39 and 1 at 1.46 Å)", "H1, H2, H3, H4, H5, H6, H7, H8, H9, H10, H11, H12, H13, H14, H15, H16, H17, H18, H19 and H20": "1 C at 1.09 to 1.10 Å", "Fe": "10 C at 2.05 to 2.13 Å", "C1, C2, C7, C8, C9 and C13": "3 H at 1.09 to 1.10 Å and 1 C at 1.49 to 1.52 Å", "C3, C4, C5, C6 and C10": "3 C at 1.43 to 1.49 Å and 1 Fe at 2.05 to 2.13 Å", "C11": "1 N at 1.36 Å and 2 S at 1.66 and 1.74 Å", "C12": "2 H at 1.09 Å (109° apart), 1 N at 1.46 Å and 1 C at 1.52 Å (N–C–C 111°)", "C14": "2 C at 1.40 and 1.42 Å (126° apart) and 1 S at 1.75 Å", "C15": "1 N at 1.39 Å, 1 C at 1.42 Å (N–C–C 111°) and 1 S at 1.68 Å", "S1 and S3": "1 C at 1.66 to 1.68 Å", "S2": "2 C at 1.74 and 1.75 Å (92° apart)"}, "lowest_mixture_of_other_formulas": [{"formula": "CH4", "space_group": "I-43m", "share_of_atoms": 0.506, "formation_energy_eV_per_atom": -0.258, "structure_is_from": "the Materials Project"}, {"formula": "C", "share_of_atoms": 0.279}, {"formula": "(NH4)2S5", "space_group": "P2_1/c", "share_of_atoms": 0.152, "formation_energy_eV_per_atom": -0.3, "structure_is_from": "the Materials Project"}, {"formula": "NH4FeS2", "space_group": "C2/m", "share_of_atoms": 0.041, "formation_energy_eV_per_atom": -0.474, "structure_is_from": "our own calculations"}, {"formula": "FeS2", "space_group": "Pnnm", "share_of_atoms": 0.023, "formation_energy_eV_per_atom": -0.57, "structure_is_from": "the Materials Project"}], "energy_above_that_mixture_meV_per_atom": 134}, "structure": {"cell": {"a": 9.047, "b": 9.634, "c": 10.457, "alpha": 76.23, "beta": 64.68, "gamma": 71.01}, "sites": [["N", "2i", 0.3847, 0.3987, 0.312], ["H", "2i", 0.0015, 0.2498, 0.1952], ["H", "2i", 0.0472, 0.2558, 0.6912], ["H", "2i", 0.0956, 0.3159, 0.0135], ["H", "2i", 0.1123, 0.323, 0.7972], ["H", "2i", 0.0788, 0.584, 0.2245], ["H", "2i", 0.1065, 0.5868, 0.8798], ["H", "2i", 0.1001, 0.5303, 0.5228], ["H", "2i", 0.0957, 0.8973, 0.3003], ["H", "2i", 0.1792, 0.8786, 0.6539], ["H", "2i", 0.2065, 0.5473, 0.6242], ["H", "2i", 0.2437, 0.6434, 0.451], ["H", "2i", 0.2153, 0.023, 0.1885], ["H", "2i", 0.2566, 0.0255, 0.6523], ["H", "2i", 0.3172, 0.8348, 0.2149], ["H", "2i", 0.3377, 0.3055, 0.5198], ["H", "2i", 0.3501, 0.1188, 0.7856], ["H", "2i", 0.3563, 0.1024, 0.9553], ["H", "2i", 0.3902, 0.8468, 0.6361], ["H", "2i", 0.4831, 0.4177, 0.4509], ["H", "2i", 0.5046, 0.9775, 0.8322], ["Fe", "1a", 0, 0, 0], ["C", "2i", -0.0035, 0.694, 0.2115], ["C", "2i", 0.0234, 0.6977, 0.9008], ["C", "2i", 0.0904, 0.7825, 0.0824], ["C", "2i", 0.1058, 0.7817, 0.9408], ["C", "2i", 0.1841, 0.8797, 0.0775], ["C", "2i", 0.2092, 0.8778, 0.8472], ["C", "2i", 0.2194, 0.5407, 0.5171], ["C", "2i", 0.2034, 0.911, 0.2015], ["C", "2i", 0.26, 0.9091, 0.6898], ["C", "2i", 0.2584, 0.9389, 0.931], ["C", "2i", 0.3119, 0.3115, 0.2851], ["C", "2i", 0.3632, 0.409, 0.4567], ["C", "2i", 0.3721, 0.0401, 0.8739], ["C", "2i", 0.4642, 0.4645, 0.0681], ["C", "2i", 0.473, 0.4847, 0.1942], ["S", "2i", 0.2023, 0.1946, 0.4002], ["S", "2i", 0.349, 0.3356, 0.1044], ["S", "2i", 0.4252, 0.4042, 0.7936]], "relaxed_in": "r²SCAN+rVV10", "before_relaxation": {"source": "a measured one from the Crystallography Open Database", "space_group": "P-1", "cell": {"a": 9.338, "b": 9.693, "c": 10.498, "alpha": 76.99, "beta": 64.92, "gamma": 70.85}, "sites": [["N", "2i", 0.386, 0.3978, 0.3099], ["H", "2i", 0.01, 0.2525, 0.173], ["H", "2i", 0.0227, 0.2485, 0.7072], ["H", "2i", 0.0788, 0.316, 0.0105], ["H", "2i", 0.0828, 0.3155, 0.796], ["H", "2i", 0.0884, 0.6031, 0.2209], ["H", "2i", 0.0957, 0.5997, 0.8834], ["H", "2i", 0.1202, 0.5235, 0.5191], ["H", "2i", 0.1232, 0.9139, 0.2721], ["H", "2i", 0.1569, 0.8849, 0.6659], ["H", "2i", 0.2076, 0.5381, 0.6158], ["H", "2i", 0.2426, 0.6265, 0.462], ["H", "2i", 0.2459, 0.0084, 0.1635], ["H", "2i", 0.2489, 0.0034, 0.6534], ["H", "2i", 0.3145, 0.8361, 0.1995], ["H", "2i", 0.3422, 0.3141, 0.5139], ["H", "2i", 0.3429, 0.1023, 0.7772], ["H", "2i", 0.3429, 0.1023, 0.9296], ["H", "2i", 0.3477, 0.8343, 0.6395], ["H", "2i", 0.4646, 0.4174, 0.456], ["H", "2i", 0.4799, 0.9831, 0.8265], ["Fe", "1a", 0, 0, 0], ["C", "2i", 0.0129, 0.6988, 0.2106], ["C", "2i", 0.0201, 0.6963, 0.9075], ["C", "2i", 0.0987, 0.7871, 0.0781], ["C", "2i", 0.1015, 0.7844, 0.942], ["C", "2i", 0.1933, 0.8817, 0.0651], ["C", "2i", 0.1996, 0.8771, 0.8432], ["C", "2i", 0.2208, 0.535, 0.5187], ["C", "2i", 0.2217, 0.9127, 0.1856], ["C", "2i", 0.242, 0.9021, 0.687], ["C", "2i", 0.2557, 0.9376, 0.9204], ["C", "2i", 0.3142, 0.3139, 0.2808], ["C", "2i", 0.3632, 0.4063, 0.4555], ["C", "2i", 0.3649, 0.0403, 0.858], ["C", "2i", 0.4647, 0.4645, 0.0675], ["C", "2i", 0.4734, 0.4828, 0.1941], ["S", "2i", 0.2043, 0.2011, 0.3932], ["S", "2i", 0.3516, 0.3385, 0.1006], ["S", "2i", 0.4274, 0.4095, 0.79]]}}, "measured": ["Measured at 150 K: a = 9.338 Å, b = 9.693 Å, c = 10.498 Å, α = 76.99°, β = 64.92° and γ = 70.85° (Dalton transactions, 2013; COD 7024021). The relaxed volume is 4.3% smaller. In the measured cell, the relaxed fractional coordinates put every atom but H within 0.22 Å of its measured place, and every H within 0.44 Å. A measured place of H is often rough, above all where it was found with X-rays, which hardly see H and put it too near the atom that it is bonded to."], "notes_on_the_results": {"notes": ["DFT reaches this structure both by itself and after a learned potential has taken the relaxation's first steps. No distortion of lower symmetry was looked for, except any that an order of spins or orbitals brings, so the crystal may be unstable against one.", "The strongest bonds, judged by their lengths, form separate FeC₂₀H₃₀ and C₁₀H₁₀N₂S₆ groups, and the shortest contact between those is H–H at 2.24 Å. That joins two of one kind of part, and not parts of different kinds. Between atoms other than H it is C–C at 3.47 Å.", "The formation energy is relative to N₂ molecules, H₂ molecules, ferromagnetic bcc Fe, graphite and orthorhombic S₈.", "The FeS₂ in the mixture lies 7 meV per atom below its usual form, which is in space group Pa-3 (COD 7700358).", "The magnetic order is undecided, since the lowest states are too close to rank with confidence.", "The band gap is direct, at the zone-boundary point k = (0.5, 0, 0.5). Both edges of the gap belong to the spin of the negative moments. Here k is in the reciprocal axes of the conventional cell."]}, "run_times": {"relaxation_and_ground_state": ["The learned potential PET-OMat, first guess at the structure, which DFT may not use (79 atoms): 67 s on 4 vCPUs (AMD EPYC).", "r²SCAN+rVV10 single point, 25 runs: from 6 s (79 atoms, 18 k-points, light settings) to 2.6 min (79 atoms, 4×4×4 k-mesh, spin-polarised) on 16 vCPUs, summing to 23 min.", "r²SCAN+rVV10 relaxation, 10 runs: from 22 s (79 atoms, 60 k-points, 2 steps) to 17 min (79 atoms, 36 k-points, spin-polarised, 15 steps) on 16 vCPUs, summing to 44 min.", "r²SCAN+rVV10 single point with band energies, 2 runs (79 atoms, 144 k-points, spin-polarised): 5.0 min (bands at 39 k-points) and 7.8 min (bands at 146 k-points) on 16 vCPUs (Intel Xeon).", "Together these used 21 vCPU-hours."]}}